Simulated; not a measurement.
{"formula": "La5Si3", "space_group": "I4/mcm", "property": "a calculation that gave no result", "of": "relaxed structure and ground state", "method": {"name": "r²SCAN", "program": "ABINIT 10.8.3", "in_general": "The crystal is relaxed with density functional theory in ABINIT, a plane-wave PAW code, using r²SCAN, a meta-GGA functional, with spin. DFT starts from a learned potential's guess (PET-MAD or PET-OMat) where that lies near the starting structure, and from the starting structure too where the guess goes far. A few collinear magnetic orders are tried wherever a moment survives, and the relaxation keeps the starting symmetry unless such an order lowers it. All this is at 0 K, for perfectly ordered crystals, without zero-point energy, spin–orbit coupling, a Hubbard U or long-range dispersion forces. ABINIT's PAW files are the JTH set, which was made with PBE."}, "notes": ["Its times may leave out other runs that it had begun."], "structure": {"relaxed_in": null, "starting_structure": "a measured one from the Crystallography Open Database", "before_relaxation": {"space_group": "I4/mcm", "cell": {"a": 7.976, "c": 14.107}, "sites": [["La", "4c", 0, 0, 0], ["La", "16l", 0.1769, 0.6769, 0.1466], ["Si", "4a", 0, 0, 0.25], ["Si", "8h", 0.3865, 0.8865, 0]]}}, "notes_on_the_results": {"notes": ["It was stopped before it finished."]}, "run_times": {"this_calculation": ["ABINIT, r²SCAN single point (16 atoms, 16 k-points, spin-polarised, light settings): 7.5 min on 16 vCPUs (Intel Xeon).", "The learned potential PET-OMat, finite-difference Hessian to precondition DFT's relaxation (16 atoms): 7 s on 4 vCPUs (Intel Xeon).", "ABINIT, r²SCAN relaxation, unfinished (16 atoms, 75 k-points, spin-polarised): 8.0 h on 16 vCPUs (Intel Xeon).", "Together these used 130 vCPU-hours."]}}